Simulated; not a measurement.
{"formula": "K3GdF6", "space_group": "P2_1/c", "property": "the optical frequencies, with the atoms that move in each", "method": {"name": "lattice dynamics at Γ, starting from the crystal as relaxed in vdW-DF2", "program": "VASP 6.6.1", "run_in": "vdW-DF2", "as_run": ["VASP calculated the vibrations at Γ from displacements in vdW-DF2, for the relaxed crystal, in its magnetic order."], "in_general": "The harmonic frequencies at the zone centre of the primitive cell are calculated in the ground state's own method and magnetic order, for a metal or an insulator. They leave out the longitudinal shift, anharmonicity and the rest of the zone, so they can't show that a crystal is stable. Against 15 or more crystals' measurements, r²SCAN's and HSE06's highest frequency was typically 2 or 3% off, more if soft. Our DFT code gives the force constants, or VASP the forces on displaced atoms, from which our own scripts take them. The scripts impose the crystal's symmetry and the acoustic sum rule, and find the modes."}, "notes": ["VASP calculated the vibrations at Γ from displacements in vdW-DF2, for the relaxed crystal, in its magnetic order."], "structure": {"cell": {"a": 6.432, "b": 6.715, "c": 11.044, "beta": 124.06}, "sites": [["K", "2a", 0, 0, 0], ["K", "4e", 0.223, 0.0564, 0.7427], ["Gd", "2d", 0.5, 0, 0.5], ["F", "4e", 0.1614, 0.1792, 0.4464], ["F", "4e", 0.2493, 0.7262, 0.4212], ["F", "4e", 0.3983, 0.0662, 0.2716]], "relaxed_in": "vdW-DF2", "starting_structure": "a calculated one from the Materials Project"}, "values": {"lowest_optical_vibration_at_Γ_in_cm⁻¹": 29, "highest_vibration_at_Γ_without_the_longitudinal_shift_in_cm⁻¹": 434}, "notes_on_the_results": {"notes": ["Optical vibrations at Γ in cm⁻¹, each with the element that has the largest share of its kinetic energy: 29 (45% F), 36 (51% F), 54 (63% F), 56 (80% F), 63 (59% Gd), 69 (82% F), 71 (35% Gd), 75 (69% K), 87 (66% F), 90 (59% K), 99 (63% F), 101 (53% F), 101 (74% K), 102 (86% K), 104 (49% F), 108 (58% K), 117 (53% K), 118 (51% F), 126 (57% K), 131 (70% F), 133 (56% K), 133 (40% F), 143 (42% K), 146 (76% K), 146 (55% K), 150 (59% K), 154 (54% K), 155 (56% K), 156 (60% F), 163 (45% K), 168 (56% F), 174 (75% K), 184 (75% F), 186 (69% F), 193 (86% F), 199 (52% K), 205 (57% F), 205 (98% F), 210 (87% F), 212 (79% F), 213 (55% F), 213 (99% F), 219 (90% F), 231 (73% F), 233 (99% F), 331 (87% F), 335 (85% F), 337 (85% F), 339 (100% F), 349 (100% F), 349 (100% F), 349 (83% F), 355 (85% F), 362 (83% F), 372 (99% F), 432 (100% F), 434 (100% F). In a polar crystal these are the transverse frequencies.", "Each element's frequency in cm⁻¹, if one of its atoms moved in every primitive cell, all in step, with the other atoms held, as a root mean square over sites and directions: K 137, Gd 164 and F 241. The root mean square of all the frequencies at Γ, with the three acoustic ones as zero, is 208 cm⁻¹."]}, "run_times": {"this_calculation": ["VASP, vdW-DF2 forces in one displaced cell for Γ phonons, 30 runs (20 atoms, 24 k-points, spin-polarised): 7.2 to 14 min each on 16 vCPUs, summing to 5.5 h."]}}